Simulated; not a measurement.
{"formula": "HfZr2Se6", "space_group": "P-3m1", "property": "lattice thermal conductivity", "of": {"temperature_K": 600}, "method": {"name": "the phonons' Boltzmann equation with three-phonon, four-phonon and isotope scattering, and wave-like tunnelling between branches, on forces from r²SCAN+rVV10", "program": "The DFT code, phono3py 4.13 and FourPhonon 1.3, with our own scripts for the force constants", "known_error": "In our test of r²SCAN+rVV10 near 300 K on 14 crystals of layers or chains, and none of molecules, it was typically a factor of 1.4 from the measured value, and mostly too high."}, "notes": ["Hf and Zr are ordered here on sites with like surroundings, over which a real sample may mix them at random. The conductivity is the ordered model's. Scattering by disorder is left out, so the disordered alloy's may be several times lower, above all where it mixes unlike masses.", "The conductivity is a mean over directions, for the perfect lattice as it is at 0 K, whether or not that survives to this temperature.", "The force constants were fitted to the forces in 100 randomly displaced supercells, with Born charges found by perturbation theory with r²SCAN.", "Across weak bonds the value is the least sure: in three layered crystals, other random supercells moved it by 11 to 24%, and the ratio of the best direction to the worst by up to 37%.", "The strongest bonds set the cubic forces' share, which says little of a loosely held atom.", "The carriers' medians are weighted by the heat that each mode carries, and that of the free path needn't be the product of the other two. These medians follow whichever modes still carry the heat, so more scattering can raise them.", "The carriers' speed along a direction is only its part that way, and the figures that name no direction are of the mean.", "Branches are counted from the lowest at each wavevector.", "The phonons' mesh has 1,083 wavevectors, and a listed mode's share of the heat is that of all its equivalent wavevectors together. The modes nearest Γ also stand for the longer waves that the mesh misses, so their shares, and those of the lowest frequencies, depend on the mesh.", "Tunnelling between branches is in the conductivity, and is left out of the shares of the heat and of the medians.", "An element's sites are numbered in the order in which the structure lists them.", "Wavevectors q are in the reciprocal axes of the conventional cell.", "The values leave out spin–orbit coupling.", "The remaining notes are on the crystal's structure and ground state.", "With spin–orbit coupling a gap in r²SCAN+rVV10 is usually too narrow, so it needn't be nearer the real one than the gap without."], "caution": "Some of these results are doubtful; see the notes after them.", "values": {"conductivity_W_per_m_K": 3.4, "conductivity_by_axis_W_per_m_K": {"a": 4.8, "b": 4.8, "c": 0.6}, "isotopically_pure_conductivity_W_per_m_K": 3.4, "conductivity_in_100_nm_grains_W_per_m_K": 2.5, "conductivity_by_axis_within_one_100_nm_grain_W_per_m_K": {"a": 3.6, "b": 3.6, "c": 0.41}, "frequency_below_which_heat_is_carried_in_100_nm_grains_cm-1": {"50%": 56, "90%": 128}, "percent_of_heat_by_the_lowest_three_branches_in_100_nm_grains": 23, "lattice_thermal_diffusivity_mm2_per_s": 2.1, "isochoric_heat_capacity_MJ_per_m3_K": 1.61, "heat_carriers": {"median_free_path_nm": 26, "median_speed_km_per_s": 2.4, "median_lifetime_ps": 7.8, "percent_of_heat_capacity_that_carries_half_the_heat": 2.2}, "heat_carriers_along_the_best_direction": {"median_speed_km_per_s": 2.1, "median_lifetime_ps": 7.4, "percent_of_heat_capacity_that_carries_half_the_heat": 1.3}, "heat_carriers_along_the_worst_direction": {"median_speed_km_per_s": 1.4, "median_lifetime_ps": 24, "percent_of_heat_capacity_that_carries_half_the_heat": 0.11}, "frequency_below_which_heat_is_carried_cm-1": {"50%": 48, "90%": 117}, "percent_of_heat_by_frequency_cm-1": {"0 to 20": 13, "20 to 40": 29, "40 to 60": 18, "60 to 80": 13, "80 to 100": 11, "100 to 120": 6, "120 to 140": 4, "140 to 160": 1, "over 160": 4}, "percent_of_heat_by_branch": {"1": 10, "2": 13, "3": 5, "4": 13, "5": 8, "6": 8, "7 to 27": 43}, "modes_that_carry_the_most_heat": [{"branch": 4, "at": "q = (1/19, 0, 0)", "equivalent_wavevectors": 6, "frequency_cm-1": 24, "speed_km_per_s": 4.2, "lifetime_ps": 46, "percent_of_heat": 4.2}, {"branch": 2, "at": "q = (1/19, 0, 0)", "equivalent_wavevectors": 6, "frequency_cm-1": 15, "speed_km_per_s": 2.7, "lifetime_ps": 86, "percent_of_heat": 3.2}, {"branch": 4, "at": "q = (1/19, 0, 1/3)", "equivalent_wavevectors": 6, "frequency_cm-1": 24, "speed_km_per_s": 3.6, "lifetime_ps": 39, "percent_of_heat": 2.6}, {"branch": 2, "at": "q = (0, 1/19, 1/3)", "equivalent_wavevectors": 6, "frequency_cm-1": 16, "speed_km_per_s": 2.3, "lifetime_ps": 79, "percent_of_heat": 2.3}, {"branch": 5, "at": "q = (0, 1/19, 1/3)", "equivalent_wavevectors": 6, "frequency_cm-1": 27, "speed_km_per_s": 2.9, "lifetime_ps": 27, "percent_of_heat": 1.2}, {"branch": 6, "at": "q = (1/19, 1/19, 1/3)", "equivalent_wavevectors": 12, "frequency_cm-1": 40, "speed_km_per_s": 3.4, "lifetime_ps": 12, "percent_of_heat": 1.2}, {"branch": 2, "at": "q = (1/19, 0, 1/3)", "equivalent_wavevectors": 6, "frequency_cm-1": 17, "speed_km_per_s": 2.2, "lifetime_ps": 42, "percent_of_heat": 1.1}, {"branch": 4, "at": "q = (0, 1/19, 1/3)", "equivalent_wavevectors": 6, "frequency_cm-1": 24, "speed_km_per_s": 2.7, "lifetime_ps": 38, "percent_of_heat": 1.0}], "heat_capacity_weighted_anharmonic_linewidth_percent_of_frequency": 5.0, "cubic_forces_at_classical_thermal_displacements_percent_of_harmonic": 25, "four_phonon_percent_of_heat_carrying_phonons_scattering": 11, "tunnelling_percent_of_conductivity": 4}, "structure": {"cell": {"a": 3.776, "c": 18.574}, "sites": [["Hf", "1a", 0, 0, 0], ["Zr", "2c", 0, 0, 0.3333], ["Se", "2d", "1/3", "2/3", 0.0834], ["Se", "2d", "1/3", "2/3", 0.418], ["Se", "2d", "1/3", "2/3", 0.7515]], "relaxed_in": "r²SCAN+rVV10", "starting_structure": "a calculated one, made by putting other elements into a structure from the Materials Project or the Crystallography Open Database and relaxing it with the learned potential PET-OMat"}, "ground_state": {"method": "r²SCAN+rVV10", "program": "dft", "energy_above_hull_meV_per_atom": 1, "magnetic_order": "none"}, "notes_on_the_results": {"notes": ["The conductivity would be 15% higher without four-phonon scattering, and 9% lower in the relaxation-time approximation.", "Our own correction for the longest sound waves, which phono3py's mesh samples poorly, gives 7% of the conductivity.", "The grains' walls are taken to scatter every phonon. The conductivity in grains includes 0.15 W/(m K) of tunnelling, which was calculated again with the walls' scattering added to the modes' widths. The values by axis within one grain include tunnelling.", "Tunnelling isn't calculated again for the mean values without four-phonon scattering and with one isotope of each element, but is held at 0.15 W/(m K).", "By the fitted force constants, the lowest optical mode at Γ is 19 cm⁻¹, moving the atoms mostly perpendicular to c, with 51% of its kinetic energy on Se (26% on Se1 and 13% on Se2), 33% on Hf and 15% on Zr; and the lowest mode of the waves that double the cell, at A, is 11 cm⁻¹, moving the atoms mostly perpendicular to c, with 50% of its kinetic energy on Se (35% on Se1) and 41% on Hf. Under 40 cm⁻¹ the fit can be off by tens of cm⁻¹, and can hide a weak instability. A mode can be low because its atoms are heavy, so these shares needn't show which atom is held most loosely.", "At 600 K its phonons are strongly damped. Heat then also shifts their frequencies, which is left out, and can change the value by a third or more.", "A separate calculation of its harmonic spectrum, by frozen waves, found no imaginary mode at its own wavevectors.", "The remaining notes are on the crystal's structure and ground state.", "The crystal's relaxation moved far from the starting structure.", "At its size, the gap in r²SCAN+rVV10 is typically 20 to 40% too narrow, by our tests, and can be under half the real one."]}, "run_times": {"this_property": ["Drawing of randomly displaced supercells: 1 s on 4 vCPUs (AMD EPYC).", "r²SCAN+rVV10 single point, 92 runs: from 8 s (27 atoms, 10 k-points) to 38 s (45 atoms, 24 k-points) on 16 vCPUs, summing to 21 min.", "r²SCAN+rVV10 single point, 12 runs (27 atoms, 9 k-points): 18 to 25 s each on 4 vCPUs (AMD EPYC), summing to 4.1 min.", "r²SCAN DFPT permittivity and Born charges with their ground state (9 atoms, 144 k-points, 576-point k-mesh for the density and further k-points of its own for the field's response): 5.0 min on 4 vCPUs (Intel Xeon Platinum 8488C).", "phono3py and FourPhonon, phonon Boltzmann transport with three-phonon scattering and randomly sampled four-phonon processes, after a fit of force constants to given forces (9 atoms, 1,083 three-phonon q-points): 3.5 min on 16 vCPUs (AMD EPYC).", "Together these used 7.1 vCPU-hours."]}}